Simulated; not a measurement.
{"material": "Fd-3m YPt₂(110) on P-6m2 WC(11-20)", "family": "joints between two conductors", "design": {"substrate": "WC", "film": "YPt2", "fit": 1}, "method": "One abrupt interface between two stoichiometric slabs in vacuum, at 0 K, with the film strained to the substrate. Indices are on the axes of each space group's standard setting. Each crystal was relaxed beforehand in r²SCAN+rVV10 in VASP. The learned potential PET-MAD ranked its faces and endings, and with D3 chose the arrangement, and but for magnetic metals and some other magnets set the film's thinning and inner displacements and each slab's far face, which DFT holds as they are. r²SCAN+rVV10 in our DFT code (PAW, 480 eV, dipole correction) relaxed up to 6 Å on each side of the interface, and the same atoms of each slab alone, for up to three pairs of endings. The values are those of the pair with the highest work of separation less the cost of its two cuts, which is the potential's less what the bare slabs gain in DFT.", "check_against_measurements": {"summary": "The works were compared with published values for 30 pairs. The 6 pairs of solid elements, whose values rest on estimated surface energies, were 0.27 J/m² off (root mean square), but the 24 of a metal on a carbide, nitride or boride, mostly measured as liquid drops and then raised by 28% (the median by which the solid metals' calculated surface energies exceed their liquids' measured surface tensions), were 1.3 J/m² too high on average, and their differences hardly beat predicting none (1.15 against 1.26 J/m²). The work functions of 41 faces, nearly all of elements, were 0.31 eV off, and 0.11 eV too low on average. Works between other compounds, and the distance, are unchecked. About a fifth of the library was added after this comparison: most of its magnets, ordered alloys and semimetals, every crystal of over 24 atoms, and those with Pr, Nd or a noble gas.", "properties": {"work of separation": {"bar": "missed, with an error in a change of 1.18 J/m², against a bar of 0.45 and 1.44 for predicting no change", "least_change_taken_as_resolved": "1.45 J/m²"}, "contact potential": {"bar": "missed, with an error in a change of 0.41 eV, against a bar of 0.30 and 0.82 for predicting no change", "least_change_taken_as_resolved": "0.45 eV"}}}, "warnings": ["Nothing tests how far the two crystals would react in time, or whether this interface could be grown. Other faces, endings or oxygen contents can give very different values."], "substrate": {"formula": "WC", "space_group": "P-6m2", "lattice_lengths_A": [2.905, 2.905, 2.833], "face": "(11-20)", "cells_in_the_ending": 1, "outer_planes_before_relaxing": "WC, WC at 1.5 Å, WC at 2.9 Å", "on_the_relaxed_bare_face": "each element's outermost atom lies at a depth of 0.0 Å for W and 0.1 Å for C", "bare_work_function_eV": 4.79}, "film": {"formula": "YPt2", "space_group": "Fd-3m", "lattice_lengths_A": [7.633, 7.633, 7.633], "face": "(110)", "cells_in_the_ending": 1, "outer_planes_before_relaxing": "Pt₂, Y₂Pt₂ at 1.3 Å, Pt₂ at 2.7 Å", "on_the_relaxed_bare_face": "each element's outermost atom lies at a depth of 0.0 Å for Pt and 1.0 Å for Y", "note": "The lattice lengths are the unstrained crystal's, and the bare levels the strained film's.", "bare_work_function_eV": 4.36}, "fit": "2 cells of YPt₂(110) on 6 of WC(11-20), with [1-10] along [0001], in 85.5 Å² and 156 atoms; the film is strained by +5.0% and −1.1% in the plane and −0.7% along its normal", "values": {"work_of_separation_J_per_m2": 3.77, "shortest_distance_across_A": 2.02, "contact_potential_eV": -0.42}, "standard_errors": {}, "definitions": {"work_of_separation_J_per_m2": "The energy to part the interface into two relaxed slabs, with the film still strained.", "shortest_distance_across_A": "The shortest distance between an atom of the substrate and one of the film.", "contact_potential_eV": "The film's work function less the substrate's, on the bare faces that join."}, "search": ["the learned potential PET-MAD, with D3's dispersion, relaxed 32 placings of 3 pairs of endings, and has a work of separation of 3.83 J/m² for this one", "WC ends, before relaxing and in one cell of its face, in WC, WC at 1.5 Å, WC at 2.9 Å", "YPt₂ ends, before relaxing and in one cell of its face, in Pt₂, Y₂Pt₂ at 1.3 Å, Pt₂ at 2.7 Å"], "other_endings": ["in the same DFT with YPt₂ ending in Pt, Y₂Pt₂ at 1.3 Å, Pt₂ at 2.7 Å (the cut goes through a plane of Pt₂, and leaves it partly filled, with Pt), which ranks 0.25 J/m² behind: contact potential −0.68 eV and work of separation 3.47 J/m², with a bare work function of 4.11 eV for YPt₂ and Pt–C nearest across (its joined cell's furthest atom, of Pt, moved 2.25 Å; less sure, for a rearranged joined cell and a slab that may have changed form)", "in the same DFT with YPt₂ ending in Y₂Pt₂, Pt₂ at 1.3 Å, Y₂Pt₂ at 2.7 Å, which ranks 0.59 J/m² behind: contact potential −1.33 eV and work of separation 3.18 J/m², with a bare work function of 3.46 eV for YPt₂ and Pt–C nearest across (its joined cell's furthest atom, of Y, moved 0.52 Å)"], "bonding": "shortest distance across 2.02 Å (Pt–C, the film's atom first); contacts within 1.17 times their covalent radii and 0.7 Å of both atoms' shortest: Pt–C 3.5 per nm² at 2.02–2.17 Å, Y–C 2.3 per nm² at 2.40–2.45 Å, Pt–W 7.0 per nm² at 2.53–2.79 Å", "structure": {"cell_A": [[5.666, 0.0, 0.0], [0.0, 15.094, 0.0], [0.0, 0.0, 38.4]], "symbols": "W C W C W C W C W C W C W C W C W C W C W C W C W C W C W C W C W C W C W C W C W C W C W C W C W C W C W C W C W C W C W C W C W C W C W C W C W C W C W C W C W C W C W C W C W C W C W C W C Y Y Pt Pt Pt Pt Y Y Pt Pt Pt Pt Y Y Pt Pt Pt Pt Y Y Pt Pt Pt Pt Y Y Pt Pt Pt Pt Y Y Pt Pt Pt Pt Y Y Pt Pt Pt Pt Y Y Pt Pt Pt Pt Y Y Pt Pt Pt Pt Y Y Pt Pt Pt Pt", "substrate_atoms": 96, "positions_from_the_learned_potential_A": [[5.67, 2.42, 7.4], [1.42, 0.96, 7.44], [0.0, 0.01, 8.7], [1.42, 3.36, 8.73], [0.0, 2.53, 10.2], [1.41, 0.84, 10.2], [0.0, 15.09, 11.65], [1.41, 3.35, 11.65], [0.0, 2.51, 13.12], [1.41, 0.83, 13.11], [0.0, 15.09, 14.57], [1.42, 3.35, 14.55], [0.0, 2.53, 16.05], [1.41, 0.86, 16.06], [5.66, 15.02, 17.41], [1.42, 3.49, 17.35], [5.67, 7.45, 7.4], [1.42, 5.99, 7.44], [0.0, 5.04, 8.7], [1.42, 8.4, 8.73], [0.0, 7.56, 10.2], [1.41, 5.87, 10.2], [0.0, 5.03, 11.65], [1.41, 8.38, 11.65], [0.0, 7.55, 13.11], [1.41, 5.87, 13.1], [0.0, 5.04, 14.55], [1.41, 8.39, 14.54], [0.01, 7.56, 16.02], [1.42, 5.9, 16.0], [5.63, 5.0, 17.37], [1.42, 8.46, 17.34], [5.67, 12.49, 7.4], [1.42, 11.02, 7.44], [0.0, 10.07, 8.7], [1.42, 13.43, 8.73], [0.0, 12.59, 10.2], [1.41, 10.9, 10.2], [0.0, 10.06, 11.65], [1.41, 13.41, 11.65], [0.0, 12.58, 13.12], [1.41, 10.9, 13.11], [5.67, 10.07, 14.57], [1.41, 13.41, 14.57], [0.0, 12.55, 16.07], [1.41, 10.86, 16.04], [0.01, 9.98, 17.48], [1.42, 13.44, 17.47], [2.83, 2.42, 7.4], [4.25, 0.96, 7.44], [2.83, 0.01, 8.7], [4.25, 3.36, 8.73], [2.83, 2.53, 10.2], [4.25, 0.84, 10.2], [2.83, 15.09, 11.65], [4.25, 3.35, 11.65], [2.83, 2.51, 13.12], [4.25, 0.83, 13.11], [2.83, 15.09, 14.57], [4.25, 3.35, 14.55], [2.83, 2.53, 16.05], [4.25, 0.86, 16.02], [2.84, 15.02, 17.4], [4.25, 3.49, 17.31], [2.83, 7.45, 7.4], [4.25, 5.99, 7.44], [2.83, 5.04, 8.7], [4.25, 8.4, 8.73], [2.83, 7.56, 10.2], [4.25, 5.87, 10.2], [2.83, 5.03, 11.65], [4.25, 8.38, 11.65], [2.83, 7.55, 13.11], [4.25, 5.87, 13.1], [2.83, 5.04, 14.55], [4.25, 8.4, 14.54], [2.83, 7.56, 16.02], [4.25, 5.91, 15.97], [2.87, 5.0, 17.37], [4.25, 8.47, 17.28], [2.83, 12.49, 7.4], [4.25, 11.02, 7.44], [2.83, 10.07, 8.7], [4.25, 13.43, 8.73], [2.83, 12.59, 10.2], [4.25, 10.9, 10.2], [2.83, 10.06, 11.65], [4.25, 13.41, 11.65], [2.83, 12.58, 13.12], [4.25, 10.9, 13.11], [2.84, 10.07, 14.57], [4.25, 13.4, 14.56], [2.83, 12.55, 16.07], [4.25, 10.88, 16.06], [2.83, 9.98, 17.48], [4.25, 13.5, 17.28], [4.25, 5.02, 30.99], [1.42, 7.16, 31.0], [2.84, 9.87, 30.69], [0.01, 9.86, 30.69], [1.41, 4.48, 30.13], [4.25, 7.7, 30.12], [1.43, 8.99, 28.33], [4.26, 10.73, 28.33], [0.01, 6.1, 28.45], [2.84, 6.08, 28.45], [4.25, 7.99, 27.2], [1.41, 4.19, 27.2], [4.25, 5.18, 25.83], [1.41, 6.99, 25.83], [2.83, 9.86, 25.84], [0.0, 9.86, 25.83], [1.42, 4.2, 24.5], [4.24, 7.97, 24.5], [1.41, 8.82, 22.88], [4.24, 10.92, 22.87], [5.64, 6.1, 23.2], [2.85, 6.1, 23.2], [4.24, 8.03, 21.79], [1.41, 4.28, 21.91], [4.25, 5.01, 20.4], [1.42, 7.31, 19.43], [2.84, 9.9, 20.26], [5.64, 9.9, 20.27], [1.42, 4.16, 19.39], [4.25, 7.57, 19.12], [4.25, 12.57, 30.99], [1.42, 14.71, 31.0], [2.84, 2.32, 30.69], [0.01, 2.31, 30.69], [1.41, 12.03, 30.13], [4.25, 0.15, 30.12], [1.43, 1.44, 28.33], [4.26, 3.18, 28.33], [0.01, 13.65, 28.45], [2.84, 13.63, 28.45], [4.25, 0.44, 27.2], [1.41, 11.74, 27.2], [4.25, 12.72, 25.83], [1.41, 14.54, 25.83], [2.83, 2.32, 25.84], [0.0, 2.31, 25.83], [1.42, 11.75, 24.5], [4.24, 0.42, 24.5], [1.42, 1.41, 23.21], [4.25, 3.23, 23.19], [0.03, 13.63, 23.2], [2.81, 13.62, 23.19], [4.26, 0.38, 21.95], [1.41, 11.72, 21.77], [4.25, 12.5, 19.41], [1.41, 14.61, 20.46], [2.81, 2.29, 20.77], [0.02, 2.29, 20.76], [1.41, 12.0, 19.02], [4.24, 0.48, 19.43]], "relaxed_positions_A": [[5.67, 2.42, 7.4], [1.42, 0.96, 7.44], [0.0, 0.01, 8.7], [1.42, 3.36, 8.73], [0.0, 2.53, 10.2], [1.41, 0.84, 10.2], [0.0, 15.09, 11.65], [1.41, 3.35, 11.65], [-0.0, 2.52, 13.11], [1.42, 0.84, 13.1], [0.0, 15.09, 14.54], [1.42, 3.35, 14.57], [-0.0, 2.52, 16.04], [1.42, 0.84, 16.02], [5.66, 15.04, 17.39], [1.42, 3.52, 17.33], [5.67, 7.45, 7.4], [1.42, 5.99, 7.44], [0.0, 5.04, 8.7], [1.42, 8.4, 8.73], [0.0, 7.56, 10.2], [1.41, 5.87, 10.2], [0.0, 5.03, 11.65], [1.41, 8.38, 11.65], [-0.0, 7.55, 13.1], [1.42, 5.87, 13.09], [0.0, 5.04, 14.54], [1.42, 8.39, 14.55], [0.01, 7.58, 16.01], [1.42, 5.9, 16.0], [5.61, 5.01, 17.36], [1.42, 8.51, 17.34], [5.67, 12.49, 7.4], [1.42, 11.02, 7.44], [0.0, 10.07, 8.7], [1.42, 13.43, 8.73], [0.0, 12.59, 10.2], [1.41, 10.9, 10.2], [0.0, 10.06, 11.65], [1.41, 13.41, 11.65], [0.0, 12.57, 13.11], [1.42, 10.9, 13.1], [5.67, 10.06, 14.55], [1.42, 13.4, 14.57], [0.0, 12.56, 16.04], [1.42, 10.87, 16.03], [-0.01, 10.03, 17.46], [1.42, 13.48, 17.42], [2.83, 2.42, 7.4], [4.25, 0.96, 7.44], [2.83, 0.01, 8.7], [4.25, 3.36, 8.73], [2.83, 2.53, 10.2], [4.25, 0.84, 10.2], [2.83, 15.09, 11.65], [4.25, 3.35, 11.65], [2.83, 2.52, 13.11], [4.25, 0.84, 13.1], [2.83, 15.09, 14.54], [4.25, 3.36, 14.55], [2.83, 2.52, 16.04], [4.25, 0.84, 15.99], [2.84, 15.04, 17.39], [4.25, 3.5, 17.31], [2.83, 7.45, 7.4], [4.25, 5.99, 7.44], [2.83, 5.04, 8.7], [4.25, 8.4, 8.73], [2.83, 7.56, 10.2], [4.25, 5.87, 10.2], [2.83, 5.03, 11.65], [4.25, 8.38, 11.65], [2.83, 7.55, 13.1], [4.25, 5.88, 13.09], [2.83, 5.04, 14.54], [4.25, 8.39, 14.55], [2.83, 7.58, 16.01], [4.25, 5.92, 15.95], [2.89, 5.01, 17.36], [4.25, 8.51, 17.26], [2.83, 12.49, 7.4], [4.25, 11.02, 7.44], [2.83, 10.07, 8.7], [4.25, 13.43, 8.73], [2.83, 12.59, 10.2], [4.25, 10.9, 10.2], [2.83, 10.06, 11.65], [4.25, 13.41, 11.65], [2.83, 12.57, 13.11], [4.25, 10.9, 13.1], [2.83, 10.06, 14.55], [4.25, 13.4, 14.56], [2.83, 12.56, 16.04], [4.25, 10.88, 16.05], [2.84, 10.03, 17.46], [4.25, 13.52, 17.28], [4.25, 5.11, 30.95], [1.42, 7.24, 30.96], [2.84, 9.96, 30.65], [0.01, 9.94, 30.65], [1.41, 4.57, 30.09], [4.25, 7.78, 30.09], [1.43, 9.07, 28.3], [4.26, 10.81, 28.3], [0.01, 6.18, 28.41], [2.84, 6.16, 28.41], [4.25, 8.07, 27.16], [1.41, 4.27, 27.16], [4.25, 5.26, 25.8], [1.41, 7.08, 25.8], [2.83, 9.95, 25.8], [0.0, 9.94, 25.79], [1.42, 4.29, 24.46], [4.24, 8.05, 24.46], [1.41, 8.9, 22.87], [4.25, 10.98, 22.87], [5.65, 6.2, 23.17], [2.85, 6.2, 23.17], [4.25, 8.07, 21.73], [1.41, 4.42, 21.88], [4.25, 5.11, 20.43], [1.42, 7.35, 19.5], [2.86, 9.97, 20.25], [5.64, 9.97, 20.25], [1.42, 4.24, 19.37], [4.25, 7.6, 19.07], [4.25, 12.65, 30.95], [1.42, 14.79, 30.96], [2.84, 2.41, 30.65], [0.01, 2.39, 30.65], [1.41, 12.11, 30.09], [4.25, 0.24, 30.09], [1.43, 1.52, 28.3], [4.26, 3.26, 28.3], [0.01, 13.73, 28.41], [2.84, 13.71, 28.41], [4.25, 0.52, 27.16], [1.41, 11.82, 27.16], [4.25, 12.81, 25.8], [1.41, 14.62, 25.8], [2.83, 2.4, 25.8], [0.0, 2.4, 25.79], [1.42, 11.84, 24.46], [4.24, 0.51, 24.46], [1.42, 1.5, 23.21], [4.25, 3.31, 23.2], [0.01, 13.68, 23.15], [2.82, 13.68, 23.14], [4.25, 0.43, 21.89], [1.41, 11.77, 21.71], [4.25, 12.58, 19.48], [1.42, 14.69, 20.52], [2.82, 2.4, 20.8], [0.02, 2.4, 20.8], [1.41, 12.08, 18.92], [4.25, 0.65, 19.36]], "largest_force_eV_per_A": 0.066}, "run_times": ["structure search with the learned potential PET-MAD and D3 (156 atoms): 351 s on 16 vCPUs (AMD EPYC).", "r²SCAN+rVV10 relaxation of a slab in our DFT code, 7 runs (60 to 156 atoms): 130 to 1,674 s each on 16 vCPUs (AMD EPYC, Intel Xeon).", "r²SCAN+rVV10 single point of a slab in our DFT code, 7 runs (60 to 156 atoms): 47 to 358 s each on 16 vCPUs (AMD EPYC, Intel Xeon)."]}